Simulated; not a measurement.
{"formula": "K4YU3S8", "space_group": "R-3m", "property": "magnetic ground state among collinear orders", "method": {"name": "r²SCAN+rVV10", "program": "dft", "known_error": "On compounds of Ce, Yb and the actinides in our tests, it told rightly whether a magnet has a net moment or is an antiferromagnet in 29 of 41, and gave moments to 30 of 43 that have no magnetic order. Its competing phases and elements may have used any of our builds. Put on one zero, their energies agreed within 0.13 meV per atom in nine of ten, but about one magnetic run in fifty ended in another state."}, "notes": ["The moments are spins alone, and a site's is that within a sphere whose radius is about 0.4 of its atom's shortest bond.", "A label such as S1 counts that element's sites, in the structure's order.", "The values with spin–orbit coupling rest on a further run, with no atom moved and the spins started along c. All the others leave it out. A small change in an actinide's spin doesn't show that the coupling matters little.", "The polarisation is averaged over about 0.1 eV.", "A partly filled 5f shell has several states in r²SCAN, and a calculation can end in one that is up to 0.1 eV per atom above the lowest, with another gap and another ranking of the magnetic orders.", "The moments on uranium are the spins alone, without the orbital moment, which opposes the spin and is usually as large or larger. The real moments on uranium, and their order, may be quite different, or they may vanish.", "r²SCAN+rVV10 can give a metal moments that are too large, or that the real one lacks, and can choose the wrong order."], "caution": "Some of these results are doubtful; see the notes after them.", "values": {"magnetic_order": "ferromagnetic", "kind_of_order_is_decided_in_this_method": false, "net_moment_μB_per_formula_unit": 9.0, "magnetisation_T": 0.25, "site_moments_μB": {"Y": 0.04, "U": 2.54, "S1": -0.04}, "spin_polarisation_at_fermi_level_percent": 100, "whole_band_gap_of_the_insulating_spin_eV": 3.15, "with_spin_orbit": {"sizes_of_spin_moments_μB": {"U": 2.37}, "net_spin_moment_μB_per_formula_unit": 8.66}, "without_it_on_the_same_k_points": {"sizes_of_spin_moments_μB": {"U": 2.54}, "net_spin_moment_μB_per_formula_unit": 9.0}, "list_of_orders": [{"order": "parallel spins", "energy_meV_per_magnetic_atom": 0}, {"order": "spins opposed in none of the U–U pairs at 4.10 Å, none at 7.09 Å and half at 7.66 Å", "energy_meV_per_magnetic_atom": 14.0}, {"order": "spins opposed in 1/3 of the U–U pairs at 4.10 Å, 2/3 at 7.09 Å and 1/3 at 7.66 Å", "energy_meV_per_magnetic_atom": 24}, {"order": "spins opposed in none of the U–U pairs at 4.10 Å, none at 7.09 Å and all at 7.66 Å", "energy_meV_per_magnetic_atom": 30}]}, "structure": {"cell": {"a": 8.192, "c": 21.865}, "sites": [["K", "3a", 0, 0, 0], ["K", "9e", 0.5, 0, 0], ["Y", "3b", 0, 0, 0.5], ["U", "9d", 0.5, 0, 0.5], ["S", "6c", 0, 0, 0.2361], ["S", "18h", 0.1643, 0.8357, 0.5694]], "relaxed_in": "r²SCAN+rVV10", "starting_structure": "a calculated one from the Alexandria database"}, "ground_state": {"method": "r²SCAN+rVV10", "program": "dft", "energy_above_hull_meV_per_atom": 2}, "notes_on_the_results": {"notes": ["By their coarse meshes of k-points, the list's energies can be several meV off.", "The magnetic order is undecided, since the lowest states are too close to rank with confidence. One of them has opposed spins and no net moment, and the values are for another.", "This is the lowest state found from eight collinear starts. The list's distances and energies, per U, are from rougher runs with fewer k-points, on the structure relaxed from parallel spins. With the full k-points, and relaxed only where that promised a gain, the best other state lies 0.5 meV per U higher. The best other state turns over less often than the simplest orders do, as with two layers up and two down, or unevenly, as with one spin in four. Against parallel spins, the lowest of the simplest lies at +22 meV per U with the full k-points. The list leaves out further states, from +50 up.", "It is a half-metal, with its gap in the minority spin. r²SCAN puts the filled 5f levels of uranium too high and the empty ones too low, which can close a gap, and then makes its magnetic order and spin polarisation unreliable.", "The ground state's bands, in r²SCAN+rVV10, touch or overlap only slightly, and that functional can close a real gap.", "Spin–orbit coupling takes the ground state's density of states at the Fermi level from 0.08 to 0.13 per eV per atom."]}}